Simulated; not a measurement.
{"formula": "KZr2F8", "space_group": "C2/m", "property": "magnetic moments under pressure", "method": {"name": "r²SCAN, from cells of slightly less and more volume with the shape and atoms relaxed, at 0 K", "program": "dft", "known_error": "In our tests of r²SCAN on three strongly magnetic metals, the net moment's fall with pressure was within 12% of the measured one in two of them, but three times too small in YFe₂, and in 29 crystals whose d ln m/d ln V was 1 or more, another meta-GGA found no magnetic order in half, and typically differed by a factor of two in the rest."}, "notes": ["The remaining notes are on the crystal's structure and ground state.", "Without a U, r²SCAN can turn an insulating oxide or halide with moments into a metal.", "r²SCAN can give a metal moments that are too large, or that the real one lacks, and can choose the wrong order."], "caution": "The crystal's structure or ground state is in some doubt; see the notes after the results.", "structure": {"cell": {"a": 6.701, "b": 10.097, "c": 4.158, "beta": 100.55}, "sites": [["K", "2a", 0, 0, 0], ["Zr", "4h", 0, 0.3203, 0.5], ["F", "4g", 0, 0.2664, 0], ["F", "4i", 0.4066, 0, 0.2332], ["F", "8j", 0.1908, 0.1432, 0.5659]], "relaxed_in": "r²SCAN", "starting_structure": "a calculated one from the Alexandria database"}, "values": {"log_moment_slope_with_log_volume": 0.07, "hydrostatic_bulk_modulus_GPa": 83.3}, "ground_state": {"method": "r²SCAN", "program": "dft", "energy_above_hull_meV_per_atom": 25, "magnetic_order": "ferromagnetic", "kind_of_order_is_decided_in_this_method": false}, "notes_on_the_results": {"notes": ["With 2% less and more volume (steps of 0.02 in ln V), and the shape and atoms relaxed, in the same magnetic order, the pressure changes by +1.74 and −1.59 GPa, which is a bulk modulus of 83.3 GPa. Each 1% of volume changes a by 0.25%, b by 0.38% and c by 0.30%, and the angles too.", "The integral of the spin density's size, which is 0.10 μB per atom, changes by −0.13% when squeezed and by +0.14% when stretched, so d ln m/d ln V is 0.07. The net moment doesn't change.", "The remaining notes are on the crystal's structure and ground state.", "The magnetic order is undecided, since the lowest states are too close to rank with confidence.", "The ground state's Fermi level lies about 0.6 eV above a gap of about 5.8 eV, with 1 electron between them for every 11 atoms."]}, "run_times": {"this_property": ["r²SCAN relaxation in a fixed cell, 7 runs (11 atoms, 648 k-points, spin-polarised): from 26 s (2 steps) to 61 s (4 steps) on 16 vCPUs (Intel Xeon), summing to 4.8 min."]}}